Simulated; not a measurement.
{"formula": "CaCu2F8", "space_group": "I422", "property": "effective masses", "method": {"name": "r²SCAN without spin–orbit coupling or phonons, as the bare bands' conductivity masses, averaged over each edge's carriers at 300 K", "program": "The DFT code and BoltzTraP2 26.3.1"}, "notes": ["A carrier's mass is the harmonic mean over directions.", "The distance to the next band is the least at one k-point, among the states within 0.1 eV of the edge.", "Coordinates of k are in the reciprocal axes of the conventional cell.", "The remaining notes are on the crystal's structure and ground state.", "In our tests on oxides and fluorides of Cu or Ag that is beyond divalent, the gap in r²SCAN was typically 45 to 65% narrower than HSE06's, which may itself be too wide."], "caution": "Some of these results are doubtful; see the notes after them.", "values": {"electron_mass_mₑ": 4.2, "electron_masses_by_direction_mₑ": {"in the ab plane": 7.6, "along c": 2.2}, "electron_density_of_states_mass_mₑ": 7.4, "effective_density_of_conduction_states_at_300_K_per_cm3": 5e+20, "conduction_bottom_at": "zone-boundary point k = (0.5, 0.5, 0)", "distance_to_the_next_conduction_band_eV": 0.06, "hole_mass_mₑ": 7.2, "hole_masses_by_direction_mₑ": {"in the ab plane": 5.1, "along c": 36}, "hole_density_of_states_mass_mₑ": 11, "effective_density_of_valence_states_at_300_K_per_cm3": 9.7e+20, "valence_top_at": "zone-boundary point k = (0, 0, 1)", "distance_to_the_next_valence_band_eV": 0.0}, "structure": {"cell": {"a": 5.328, "c": 10.213}, "sites": [["Ca", "2a", 0, 0, 0], ["Cu", "4d", 0, 0.5, 0.25], ["F", "16k", 0.1607, 0.327, 0.8698]], "relaxed_in": "r²SCAN", "starting_structure": "a calculated one from the Alexandria database"}, "ground_state": {"method": "r²SCAN", "program": "dft", "energy_above_hull_meV_per_atom": 75, "magnetic_order": "none"}, "notes_on_the_results": {"notes": ["Two bands meet at the valence top.", "The gap of these bands, 1.76 eV, is well under HSE06's with spin–orbit coupling, 3.83, but HSE06 can overstate the gaps of such compounds, so either may be the nearer.", "The remaining notes are on the crystal's structure and ground state.", "The crystal's relaxation began in space group I222 with 11 atoms in the primitive cell, and ended within 0.03 Å of the higher symmetry of space group I422."], "on_the_method": {"known_error": "We have no test on bands as narrow as its electrons' and holes', whose masses depend strongly on the functional, and whose real carriers often hop as small polarons."}}, "run_times": {"this_property": ["r²SCAN single point with band energies (11 atoms, 72 k-points, bands at 66 k-points): 18 s on 4 vCPUs (AMD EPYC).", "r²SCAN single point with band energies, 4 runs (11 atoms, 72 k-points): from 12 s (bands at 157 k-points) to 21 s (bands at 320 k-points) on 16 vCPUs (AMD EPYC), summing to 62 s.", "BoltzTraP2, band interpolation and Boltzmann transport (11 atoms, 9 bands, 466 irreducible k-points): 9 s on 4 vCPUs (AMD EPYC).", "Together these used 18 vCPU-minutes."]}}